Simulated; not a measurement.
{"formula": "VFe6Al", "space_group": "P4/mmm", "property": "plasma frequency and Fermi velocity", "method": {"name": "r²SCAN", "program": "The DFT code and BoltzTraP2 26.3.1", "known_error": "In our tests on 28 metals, its plasma frequencies missed the measured ones by 13% in the median and were mostly too high, most of all in the magnets Fe and FeSn, at 1.7 and 2.6 times the measured."}, "notes": ["BoltzTraP2 interpolated the bands from 486 irreducible k-points. The sums over the Fermi surface are at 300 K, without spin–orbit coupling. The plasma frequency is Drude's, unscreened. All electrons are taken to have one mean free path λ, which isn't calculated. Correlations that make electrons heavier are left out.", "These are the figures of the magnetic order that is given, and can change much with that order.", "The remaining notes are on the crystal's structure and ground state.", "r²SCAN puts the magnetic metals Cr, Fe and Co too low in energy beside many of their compounds, so one that has been made can seem unstable, most of all where that element is among its competing phases.", "r²SCAN can give a metal moments that are too large, or that the real one lacks, and can choose the wrong order."], "structure": {"cell": {"a": 4.115, "c": 5.728}, "sites": [["V", "1a", 0, 0, 0], ["Fe", "1b", 0, 0, 0.5], ["Fe", "1c", 0.5, 0.5, 0], ["Fe", "4i", 0, 0.5, 0.245], ["Al", "1d", 0.5, 0.5, 0.5]], "relaxed_in": "r²SCAN", "starting_structure": "a calculated one from the Open Quantum Materials Database"}, "values": {"plasma_frequency_eV": 4.34, "rms_fermi_velocity_1e5_m_per_s": 4.12, "resistivity_times_mean_free_path_1e-16_ohm_m2": 12.8, "lowest_plasma_frequency_eV": 3.5, "highest_plasma_frequency_eV": 4.7, "resistivity_times_mean_free_path_along_best_axis_1e-16_ohm_m2": 11.7, "resistivity_times_mean_free_path_along_worst_axis_1e-16_ohm_m2": 15.7, "spin_polarisation_of_current_percent": 63}, "ground_state": {"method": "r²SCAN", "program": "dft", "energy_above_hull_meV_per_atom": 16, "magnetic_order": "ferrimagnetic"}, "notes_on_the_results": {"notes": ["The plasma frequency is 4.70 eV in the ab plane and 3.50 along c, with a root mean square of 4.34.", "The resistivity times λ is 11.7 × 10⁻¹⁶ Ω m² in the ab plane and 15.7 along c, with a harmonic mean of 12.8.", "The mean plasma frequency is 3.91 eV for the majority spin and 1.87 eV for the minority spin, which add in squares. In these sums the two spins have 0.17 and 0.34 states per eV and atom, with root-mean-square velocities of 6.39 and 2.19 × 10⁵ m/s. With one relaxation time, the current's spin polarisation is 63%, in favour of the majority spin."]}, "run_times": {"this_property": ["r²SCAN single point with band energies, 5 runs (8 atoms, 864 k-points, spin-polarised): from 10 s (bands at 84 k-points) to 19 s (bands at 320 k-points) on 16 vCPUs (AMD EPYC), summing to 78 s.", "BoltzTraP2, band interpolation and Boltzmann transport, 3 runs (8 atoms, 15 bands): from 10 s (84 irreducible k-points) to 14 s (486 irreducible k-points) on 4 vCPUs (Intel Xeon), summing to 36 s.", "Together these used 23 vCPU-minutes."]}}